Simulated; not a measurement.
{"formula": "CuAu12Al6", "space_group": "R-3", "property": "relaxed structure and formation energy", "method": {"name": "r²SCAN", "program": "our DFT code", "known_error": "On alloys and other crystals with few anions or none in our tests, it missed measured formation enthalpies by 0.05 eV per atom and volumes by 1.5% on average. Its competing phases and elements may have used any of our builds. Put on one zero, their energies agreed within 0.13 meV per atom in nine of ten, but about one magnetic run in fifty ended in another state."}, "notes": ["The values with spin–orbit coupling rest on a further run, with no atom moved. All the others leave it out. In our tests on six compounds, our DFT code and VASP differed by 0.01 eV per atom on average in the coupling's effect on the formation energy.", "The hull is built from a list of measured and predicted phases of these elements, in the same method. Most of those were relaxed by a learned potential and then loosely by DFT, which in a few left the potential's cell as it was.", "In our tests the cohesive energies of 22 transition metals missed by 0.4 eV per atom on average, and a compound carries its elements' errors in proportion.", "The states at the Fermi level are averaged over about 0.1 eV.", "A label such as Au1 counts that element's sites, in the structure's order.", "The formation energy is relative to fcc Cu, fcc Au and fcc Al.", "Our list of phases has no other structure of this formula, so none was compared."], "caution": "Some of these results are doubtful; see the notes after them.", "values": {"formation_energy_eV_per_atom": -0.23, "energy_above_hull_meV_per_atom": 82, "cohesive_energy_eV_per_atom": 3.73, "band_gap_eV": 0.0, "states_at_fermi_level_per_eV_per_atom": 0.36, "unenhanced_sommerfeld_coefficient_mJ_per_K2_per_mol_of_atoms": 0.84, "density_g_per_cm3": 13.3, "volume_Å3_per_atom": 17.02, "magnetic_order": "none", "formation_energy_with_spin_orbit_eV_per_atom": -0.243, "band_gap_with_spin_orbit_eV": 0.0, "states_at_fermi_level_with_spin_orbit_per_eV_per_atom": 0.35, "dimensions_of_bonding": 3, "is_polar": false, "nearest_neighbours_Å": {"Au–Al": 2.55, "Cu–Au": 2.8}, "neighbours": {"Cu": "12 Au (6 at 2.80 and 6 at 2.85 Å) [icosahedron]", "Au1": "3 Al (1 at 2.55, 1 at 2.60 and 1 at 2.64 Å), 1 Cu at 2.85 Å and 7 Au at 2.92 to 3.02 Å", "Au2": "3 Al (1 at 2.59, 1 at 2.72 and 1 at 2.73 Å), 1 Cu at 2.80 Å and 6 Au at 2.92 to 3.02 Å", "Al": "6 Au at 2.55 to 2.73 Å and 3 Al (2 at 2.79 and 1 at 2.99 Å)"}, "lowest_mixture_of_other_formulas": [{"formula": "Au7Al4", "space_group": "P2_1/m", "share_of_atoms": 0.421, "formation_energy_eV_per_atom": -0.349, "structure_is_from": "our own calculations"}, {"formula": "CuAu4Al2", "space_group": "R-3m", "share_of_atoms": 0.368, "formation_energy_eV_per_atom": -0.293, "structure_is_from": "Alexandria"}, {"formula": "Au8Al3", "space_group": "R-3c", "share_of_atoms": 0.21, "formation_energy_eV_per_atom": -0.274, "structure_is_from": "the Materials Project"}], "energy_above_that_mixture_meV_per_atom": 82}, "structure": {"cell": {"a": 12.746, "c": 6.894}, "sites": [["Cu", "3a", 0, 0, 0], ["Au", "18f", 0.0333, 0.1497, 0.3277], ["Au", "18f", 0.0539, 0.237, 0.9152], ["Al", "18f", 0.0472, 0.7489, 0.4254]], "relaxed_in": "r²SCAN", "before_relaxation": {"source": "a calculated one from the Alexandria database", "space_group": "R-3", "cell": {"a": 12.305, "c": 7.538}, "sites": [["Cu", "3a", 0, 0, 0], ["Au", "18f", 0.008, 0.1467, 0.3345], ["Au", "18f", 0.073, 0.2521, 0.9622], ["Al", "18f", 0.0221, 0.7528, 0.3639]]}}, "notes_on_the_results": {"notes": ["DFT reaches this structure both by itself and after a learned potential has taken the relaxation's first steps. No distortion of lower symmetry was looked for, except any that an order of spins or orbitals brings, so the crystal may be unstable against one.", "The crystal's relaxation moved far from the starting structure.", "No lower state came from starting with parallel spins."]}, "run_times": {"relaxation_and_ground_state": ["The learned potential PET-MAD, first guess at the structure, which DFT may not use (19 atoms): 23 s on 4 vCPUs (AMD EPYC).", "Our DFT code, r²SCAN single point, 3 runs (19 atoms): from 31 s (3×3×3 k-mesh, spin-polarised) to 39 s (28 k-points, spin-polarised) on 4 vCPUs (Intel Xeon), summing to 1.8 min.", "Our DFT code, r²SCAN single point, 3 runs (19 atoms): from 12 s (5×5×5 k-mesh, spin-polarised, light settings) to 27 s (7×7×7 k-mesh) on 16 vCPUs (Intel Xeon), summing to 56 s.", "Our DFT code, r²SCAN relaxation, 3 runs (19 atoms): from 5 s (54 k-points, 2 steps) to 35 s (5×5×5 k-mesh, 8 steps) on 16 vCPUs, summing to 60 s.", "Our DFT code, r²SCAN single point with band energies (19 atoms, 135 k-points, bands at 146 k-points): 42 s on 16 vCPUs (Intel Xeon).", "Our DFT code, r²SCAN single point with density of states (19 atoms, 80 k-points, 640-point k-mesh for the density of states): 25 s on 16 vCPUs (Intel Xeon).", "Our DFT code, r²SCAN+SOC single point with density of states (19 atoms, 80 k-points, 640-point k-mesh for the density of states): 82 s on 16 vCPUs (Intel Xeon).", "Together these used 79 vCPU-minutes."]}}